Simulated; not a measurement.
{"formula": "SrRh2Si9", "space_group": "C2/c", "property": "relaxed structure and formation energy", "method": {"name": "r²SCAN", "program": "dft", "known_error": "On alloys and other crystals with few anions or none in our tests, it missed measured formation enthalpies by 0.05 eV per atom and volumes by 1.5% on average. Its competing phases and elements may have used any of our builds. Put on one zero, their energies agreed within 0.13 meV per atom in nine of ten, but about one magnetic run in fifty ended in another state."}, "notes": ["A learned potential took the relaxation's first steps, and DFT finished it. No distortion of lower symmetry was looked for, except any that an order of spins or orbitals brings, so the crystal may be unstable against one.", "The hull is built from a list of measured and predicted phases of these elements, in the same method. Most of those were relaxed by a learned potential and then loosely by DFT, which in a few left the potential's cell as it was.", "In our tests the cohesive energies of 22 transition metals missed by 0.4 eV per atom on average, and a compound carries its elements' errors in proportion.", "A label such as Rh1 counts that element's sites, in the structure's order.", "The formation energy is relative to fcc Sr (ferromagnetic in r²SCAN, unlike the real metal; the moments lower that metal by about 8 meV per Sr atom), fcc Rh and diamond Si.", "Our list of phases has no other structure of this formula, so none was compared.", "In an intermetallic compound, boride, carbide or silicide of a transition metal, the gap in r²SCAN can be too wide as well as too narrow."], "caution": "Some of these results are doubtful; see the notes after them.", "values": {"formation_energy_eV_per_atom": -0.36, "energy_above_hull_meV_per_atom": 50, "cohesive_energy_eV_per_atom": 4.92, "band_gap_eV": 0.24, "gap_is_direct": false, "least_direct_gap_eV": 0.3, "density_g_per_cm3": 4.42, "volume_Å3_per_atom": 17.11, "magnetic_order": "none", "dimensions_of_bonding": 3, "is_polar": false, "nearest_neighbours_Å": {"Si–Si": 2.34, "Rh–Si": 2.39, "Sr–Si": 3.19}, "neighbours": {"Sr": "18 Si at 3.19 to 3.77 Å [2 more Si at 4.36 Å]", "Rh1 and Rh2": "8 Si at 2.39 to 2.70 Å", "Si1": "4 Si at 2.38 Å and 4 Sr (2 at 3.41 and 2 at 3.42 Å)", "Si2 and Si5": "5 Si (3 at 2.38 to 2.43 and 2 at 2.73 to 2.79 Å), 1 Rh at 2.39 to 2.40 Å and 3 Sr at 3.41 to 3.77 Å [more Si from 3.38 Å]", "Si3": "2 Si at 2.34 and 2.42 Å, 3 Rh (1 at 2.43, 1 at 2.51 and 1 at 2.66 Å) and 1 Sr at 3.19 Å [1 more Si at 2.82 Å]", "Si4": "5 Si (2 at 2.34 to 2.42 and 3 at 2.73 to 2.84 Å) and 3 Rh (1 at 2.44, 1 at 2.52 and 1 at 2.70 Å)"}, "shortest_distances_of_other_pairs_Å": {"Sr–Rh": 3.93}, "lowest_mixture_of_other_formulas": [{"formula": "Si", "share_of_atoms": 0.583}, {"formula": "SrRh2Si2", "space_group": "I4/mmm", "share_of_atoms": 0.417, "formation_energy_eV_per_atom": -0.983, "structure_is_by_analogy": true}], "energy_above_that_mixture_meV_per_atom": 50}, "structure": {"cell": {"a": 6.191, "b": 21.355, "c": 6.213, "beta": 90.38}, "sites": [["Sr", "4e", 0, 0.183, 0.25], ["Rh", "4e", 0, 0.5693, 0.25], ["Rh", "4e", 0, 0.9322, 0.25], ["Si", "4e", 0, 0.7505, 0.25], ["Si", "8f", -0.0015, 0.3396, 0.9746], ["Si", "8f", 0.1274, 0.0441, 0.1117], ["Si", "8f", 0.128, 0.4555, 0.3891], ["Si", "8f", 0.2256, 0.1593, 0.7533]], "relaxed_in": "r²SCAN", "before_relaxation": {"source": "a guess, made by putting other elements into another crystal's structure, and relaxing or resizing it with learned potentials", "space_group": "C2/c", "cell": {"a": 6.208, "b": 21.187, "c": 6.227, "beta": 90.3}, "sites": [["Sr", "4e", 0, 0.1899, 0.25], ["Rh", "4e", 0, 0.5685, 0.25], ["Rh", "4e", 0, 0.9324, 0.25], ["Si", "4e", 0, 0.7502, 0.25], ["Si", "8f", 0.0011, 0.3404, 0.9751], ["Si", "8f", 0.1267, 0.0455, 0.1111], ["Si", "8f", 0.1298, 0.456, 0.3888], ["Si", "8f", 0.2263, 0.1588, 0.7496]]}}, "notes_on_the_results": {"notes": ["With a gap as narrow as this crystal's, r²SCAN can put the wrong valley lowest, as it does in Ge.", "No moments survive from a start with parallel spins.", "The band gap is indirect, from a point near k = (0.06, 0, 0.38) to a point near k = (0, 1, 0.14). The least direct gap lies at a point near k = (0, 1, 0.09). Here k is in the reciprocal axes of the conventional cell."]}, "run_times": {"relaxation_and_ground_state": ["The learned potential PET-MAD, first guess at the structure, which DFT may not use (24 atoms): 14 s on 4 vCPUs (AMD EPYC).", "r²SCAN single point, 2 runs (24 atoms): 19 s (36 k-points, light settings) and 26 s (24 k-points, spin-polarised) on 4 vCPUs (AMD EPYC).", "r²SCAN single point, 2 runs (24 atoms): 10 s (96 k-points) and 10 s (36 k-points, spin-polarised, light settings) on 16 vCPUs (AMD EPYC).", "r²SCAN relaxation (24 atoms, 48 k-points, 7 steps): 17 s on 16 vCPUs (AMD EPYC).", "r²SCAN single point with band energies, 3 runs (24 atoms, 60 k-points): from 15 s (bands at 54 k-points) to 22 s (bands at 117 k-points) on 16 vCPUs (AMD EPYC), summing to 54 s.", "Together these used 28 vCPU-minutes."]}}